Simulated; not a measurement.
{"formula": "Gd4IrIn", "space_group": "F-43m", "property": "Mössbauer parameters", "of": {"nucleus": "193Ir"}, "method": {"name": "r²SCAN", "program": "dft", "known_error": "These runs use the DFT code's usual PAW data, as the ground state did."}, "notes": ["The hyperfine field rests on the calculated magnetic order, leaves out its orbital and dipolar parts, which can be as large, and isn't given as a value. It has hardly been tested at this nucleus, and may be several times off.", "Spin–orbit coupling is left out, which can move the gradients at and beside Gd, Ir and In. In our tests it moved some heavy elements' by next to nothing, and Bi's in Bi₂Se₃ by over half.", "The gradients are those of the magnetic state, whose order, uneven filling of the orbitals or slight distortion can give a site a gradient or an asymmetry that the structure's symmetry forbids.", "A range runs over a site's atoms, which the magnetic state makes differ.", "The remaining notes are on the crystal's structure and ground state.", "r²SCAN can choose the wrong magnetic order in a metal."], "caution": "The crystal's structure or ground state is in some doubt; see the notes after the results.", "structure": {"cell": {"a": 13.773}, "sites": [["Gd", "16e", 0.0984, 0.0984, 0.0984], ["Gd", "24f", 0.3099, 0, 0], ["Gd", "24g", 0.5581, 0.25, 0.25], ["Ir", "16e", 0.891, 0.891, 0.891], ["In", "16e", 0.332, 0.332, 0.332]], "relaxed_in": "r²SCAN", "starting_structure": "a calculated one from the Materials Project"}, "values": {"sites": {"Ir": {"isomer_shift_mm_per_s": {"from": 2.68, "to": 2.72}, "quadrupole_splitting_mm_per_s": {"from": 3.7, "to": 4.33}, "Vzz_1e21_V_per_m2": {"from": 24.0, "to": 27.7}, "asymmetry": {"from": 0.0, "to": 0.27}, "Vzz_axis": "along ⟨111⟩", "contact_hyperfine_field_T": null}}}, "ground_state": {"method": "r²SCAN", "program": "dft", "energy_above_hull_meV_per_atom": 0, "magnetic_order": "ferrimagnetic", "kind_of_order_is_decided_in_this_method": false}, "notes_on_the_results": {"notes": ["The parameters are for atoms at rest. Velocities are for the γ ray of 73 keV. The splitting has the sign of eQVzz, for the ground level's tabulated quadrupole moment Q of +751 mb (Stone, IAEA, INDC(NDS)-0833, 2021).", "At Ir the calculation gives a contact hyperfine field of −40.0 to +50.4 T, counted as positive along the crystal's net spin moment.", "By Löwdin's projections in the DFT code, Ir's d orbitals hold 8.10 electrons, and dxy + dx²−y² − (dxz + dyz)/2 − dz² is −0.04, with z along the axis of Vzz. These counts move charge from anions to cations, so they compare only between sites with like neighbours, and to about 0.03 electron. A positive imbalance makes Vzz more positive, but uneven p orbitals, which aren't counted, often outweigh it.", "The isomer shift is against Ir metal, from the density at the nucleus by a straight line that is fitted to the measured shifts of 7 sites. So few sites make the known error itself unsure, and five of them are complex ions, which we calculated in salts of our own choice.", "The remaining notes are on the crystal's structure and ground state.", "The magnetic order is undecided, since the lowest states are too close to rank with confidence.", "In its magnetic order, a distortion shifts atoms by up to 0.03 Å, which is averaged out in the structure that is given."]}, "run_times": {"this_property": ["r²SCAN single point with electric field gradients (24 atoms, 7×7×7 k-mesh, spin-polarised): 6.0 min on 16 vCPUs (Intel Xeon).", "r²SCAN single point with electric field gradients on a coarser k-mesh as a check (24 atoms, 5×5×5 k-mesh, spin-polarised): 6.3 min on 16 vCPUs (Intel Xeon).", "r²SCAN single point (24 atoms, 5×5×5 k-mesh, spin-polarised): 4.2 min on 16 vCPUs (AMD EPYC).", "Together these used 4.4 vCPU-hours."]}}